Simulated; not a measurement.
{"material": "amorphous BaO on GaP", "family": "amorphous insulators on silicon, germanium and other cubic channels", "design": {"channel": "GaP", "host": "Ba", "guest": null, "share": 0.5, "nitrogen": 0}, "what": "one periodic stack of amorphous BaO and GaP(001), with two interfaces", "formula": "Ba51Ga48O63P40", "method": "A stack is periodic, with two abrupt interfaces on GaP(001), and has no native oxide, interlayer, hydrogen or fixed charge. Both of the channel's faces end in Ga. The insulator has just enough extra anions to take the electrons of the faces' cut bonds. The insulator was melted and quenched between the faces by the learned potential PET-MAD, with every mass set to 25 u, under restraints that keep the channel whole, its back bonds free of anions, the anions apart and the film unpolarised. Then r²SCAN relaxed it for up to about eight steps at one k-point, with the channel's inner planes held, and lined up the two sides by the potentials at their atoms. The insulator's edges are medians over 6 cells of the glass alone, which PET-MAD quenched and r²SCAN relaxed. They are from PBE0 with 1/ε∞ of exact exchange, in one snapshot of PET-MAD's zero-point and 300 K vibrations. The channel's edges are HSE06's at r²SCAN's lattice, with the valence edge raised as spin–orbit coupling raises r²SCAN's. The code is our DFT code, but for the channel's lattice and spin–orbit shift and the glass's ε∞, which are VASP's.", "check_against_measurements": {"summary": "This method failed its check, against internal photoemission from one group on 12 channels and photoemission from seven groups on silicon. Between channels, a change in the insulator's conduction edge over the channel's valence edge was 0.68 eV off (root mean square), where 0.5 was allowed and predicting no change gives 0.70. A change of insulator was 0.69 eV off for electrons, against 0.64, and 0.87 for holes, against 0.92. Without silica, both were about twice as far off as predicting no change. Against internal photoemission, the conduction edges of insulators other than silica lay 0.5 eV too low on silicon, on average, and 0.5 eV too high on germanium. Barriers for holes were 0.7 eV too high on average, and Al₂O₃'s and HfO₂'s on silicon 0.9 to 2.3 eV too high. Nine of the alloy channels weren't compared, SiGe among them. The channel's gap, which the barrier for electrons subtracts, is unchecked, as are the density, the permittivity and the bonds.", "properties": {}}, "caveats": ["The potential feels no long-range field, and it sets where the ions near the interface end up, and so the interface's dipole. Melting eight pairs again in r²SCAN moved their mean barriers by up to 0.7 eV, and the standard errors leave that out.", "A stack has a gap if r²SCAN gives it over 0.3 eV at its one k-point. The others are averaged in, and the mean is unsound if they are the majority.", "By our own rule, a cell is partly crystallised if its cations' strongest Bragg peak is over half a perfect crystal's. Glassy ones have 0.15 to 0.4 of it, and some lie between.", "The hybrid's gaps of these glasses can miss those of real films by about 2 eV either way. Silica's is 9.9 eV against a measured 8.9 (Afanas'ev and Stesmans, 2000)."], "this_stack": {"electron_barrier_ev": -0.056, "hole_barrier_ev": 1.515, "r2scan_gap_at_one_k_point_ev": 1.778}, "mean_of_all_stacks": {"electron_barrier_ev": 0.164, "hole_barrier_ev": 1.295, "percent_with_a_gap": 100.0}, "partly_crystallised": false, "strongest_bragg_peak_of_the_cations": 0.436, "mean_atom_of_the_channel_faces": {"bonds_to_insulator_anions": 2.0, "bonds_to_insulator_cations": 0.0, "bonds_along_the_face": 0.0, "share_with_under_four_bonds": 0.0}, "largest_force_left_ev_angstrom": 0.123, "quench_ps": 13.8, "structure_from_learned_potential": {"lattice_angstrom": [[10.9, 0.0, 0.0], [0.0, 10.9, 0.0], [0.0, 0.0, 39.004]], "sites_fractional": [["Ga", 0.9869, 0.9908, 0.3431], ["Ga", 0.2143, 0.207, 0.3553], ["Ga", 0.9993, 0.4807, 0.3518], ["Ga", 0.26, 0.7757, 0.3518], ["Ga", 0.4905, 0.9822, 0.3514], ["Ga", 0.764, 0.2712, 0.3507], ["Ga", 0.5465, 0.5411, 0.3513], ["Ga", 0.7592, 0.7629, 0.3419], ["P", 0.1312, 0.3649, 0.3174], ["P", 0.3727, 0.1239, 0.3187], ["P", 0.1274, 0.8738, 0.3129], ["P", 0.3771, 0.6282, 0.319], ["P", 0.6281, 0.3831, 0.3156], ["P", 0.8655, 0.1292, 0.3138], ["P", 0.6211, 0.8805, 0.3121], ["P", 0.8889, 0.6229, 0.315], ["Ga", 0.0002, 0.2509, 0.28], ["Ga", 0.2534, 0.0033, 0.2797], ["Ga", 0.0032, 0.7493, 0.2787], ["Ga", 0.2538, 0.4987, 0.2818], ["Ga", 0.4982, 0.2527, 0.2816], ["Ga", 0.748, 0.0025, 0.2784], ["Ga", 0.4972, 0.7488, 0.2796], ["Ga", 0.7548, 0.5015, 0.2797], ["P", 0.125, 0.125, 0.2445], ["P", 0.375, 0.375, 0.2445], ["P", 0.125, 0.625, 0.2445], ["P", 0.375, 0.875, 0.2445], ["P", 0.625, 0.125, 0.2445], ["P", 0.875, 0.375, 0.2445], ["P", 0.625, 0.625, 0.2445], ["P", 0.875, 0.875, 0.2445], ["Ga", 0.0, 0.0, 0.2096], ["Ga", 0.25, 0.25, 0.2096], ["Ga", 0.0, 0.5, 0.2096], ["Ga", 0.25, 0.75, 0.2096], ["Ga", 0.5, 0.0, 0.2096], ["Ga", 0.75, 0.25, 0.2096], ["Ga", 0.5, 0.5, 0.2096], ["Ga", 0.75, 0.75, 0.2096], ["P", 0.125, 0.375, 0.1747], ["P", 0.375, 0.125, 0.1747], ["P", 0.125, 0.875, 0.1747], ["P", 0.375, 0.625, 0.1747], ["P", 0.625, 0.375, 0.1747], ["P", 0.875, 0.125, 0.1747], ["P", 0.625, 0.875, 0.1747], ["P", 0.875, 0.625, 0.1747], ["Ga", 0.0, 0.25, 0.1397], ["Ga", 0.25, 0.0, 0.1397], ["Ga", 0.0, 0.75, 0.1397], ["Ga", 0.25, 0.5, 0.1397], ["Ga", 0.5, 0.25, 0.1397], ["Ga", 0.75, 0.0, 0.1397], ["Ga", 0.5, 0.75, 0.1397], ["Ga", 0.75, 0.5, 0.1397], ["P", 0.125, 0.125, 0.1048], ["P", 0.375, 0.375, 0.1048], ["P", 0.125, 0.625, 0.1048], ["P", 0.375, 0.875, 0.1048], ["P", 0.625, 0.125, 0.1048], ["P", 0.875, 0.375, 0.1048], ["P", 0.625, 0.625, 0.1048], ["P", 0.875, 0.875, 0.1048], ["Ga", 0.9924, 0.0009, 0.0678], ["Ga", 0.2477, 0.25, 0.0709], ["Ga", 0.9958, 0.499, 0.0683], ["Ga", 0.25, 0.7484, 0.0717], ["Ga", 0.5022, 0.0008, 0.0706], ["Ga", 0.7563, 0.2501, 0.0676], ["Ga", 0.5018, 0.5015, 0.0715], ["Ga", 0.7529, 0.756, 0.0678], ["P", 0.1237, 0.3656, 0.0338], ["P", 0.3766, 0.1279, 0.0376], ["P", 0.1257, 0.8668, 0.0364], ["P", 0.3773, 0.6264, 0.0382], ["P", 0.6307, 0.3906, 0.0348], ["P", 0.8709, 0.1242, 0.0277], ["P", 0.625, 0.8909, 0.032], ["P", 0.8771, 0.6304, 0.0314], ["Ga", 0.0396, 0.2164, 0.9952], ["Ga", 0.2634, 0.9842, 0.0061], ["Ga", 0.0468, 0.7188, 0.9984], ["Ga", 0.2665, 0.4879, 0.0056], ["Ga", 0.4902, 0.2723, 0.0065], ["Ga", 0.6927, 0.0454, 0.9904], ["Ga", 0.4846, 0.7655, 0.0037], ["Ga", 0.7134, 0.5431, 0.9971], ["Ba", 0.8611, 0.1314, 0.5934], ["O", 0.6598, 0.6614, 0.3698], ["Ba", 0.214, 0.4532, 0.8426], ["O", 0.1877, 0.7444, 0.3934], ["O", 0.5479, 0.1259, 0.7275], ["Ba", 0.5259, 0.9616, 0.5143], ["Ba", 0.5472, 0.2967, 0.8459], ["O", 0.166, 0.5991, 0.9809], ["O", 0.0988, 0.4858, 0.6036], ["O", 0.1597, 0.093, 0.9806], ["O", 0.3525, 0.3146, 0.8877], ["O", 0.2096, 0.4144, 0.6791], ["Ba", 0.3181, 0.2222, 0.6996], ["O", 0.7466, 0.1806, 0.8735], ["O", 0.0389, 0.653, 0.6997], ["Ba", 0.3022, 0.3799, 0.617], ["Ba", 0.0375, 0.3724, 0.5463], ["O", 0.3328, 0.6638, 0.7334], ["O", 0.5928, 0.7873, 0.8027], ["Ba", 0.7288, 0.474, 0.4182], ["O", 0.6179, 0.8659, 0.6366], ["O", 0.4646, 0.5501, 0.6256], ["Ba", 0.2592, 0.647, 0.6718], ["Ba", 0.826, 0.8261, 0.4952], ["O", 0.032, 0.7979, 0.5334], ["Ba", 0.0856, 0.0437, 0.5114], ["O", 0.0529, 0.5079, 0.3965], ["Ba", 0.5833, 0.0923, 0.6582], ["O", 0.825, 0.7993, 0.8777], ["O", 0.0956, 0.2644, 0.8206], ["O", 0.7329, 0.2613, 0.6374], ["Ba", 0.2588, 0.7673, 0.9264], ["Ba", 0.1979, 0.7579, 0.4861], ["Ba", 0.5314, 0.5993, 0.766], ["O", 0.7975, 0.1784, 0.7808], ["Ba", 0.8818, 0.641, 0.7588], ["O", 0.9918, 0.2608, 0.9519], ["Ba", 0.9629, 0.7226, 0.4086], ["O", 0.244, 0.8048, 0.6184], ["O", 0.6613, 0.9661, 0.465], ["Ba", 0.3972, 0.8326, 0.8341], ["O", 0.3758, 0.8776, 0.3708], ["Ba", 0.7801, 0.0265, 0.4134], ["O", 0.5875, 0.6539, 0.9795], ["O", 0.748, 0.9945, 0.9487], ["Ba", 0.749, 0.2835, 0.9319], ["O", 0.7426, 0.0173, 0.5459], ["O", 0.4682, 0.7137, 0.8872], ["Ba", 0.6214, 0.6483, 0.668], ["Ba", 0.025, 0.0882, 0.7746], ["Ba", 0.7579, 0.8276, 0.5861], ["O", 0.5608, 0.02, 0.3921], ["Ba", 0.8636, 0.3119, 0.8301], ["O", 0.0964, 0.6191, 0.7945], ["Ba", 0.6662, 0.9781, 0.8751], ["O", 0.8218, 0.3367, 0.5564], ["O", 0.3892, 0.6505, 0.4591], ["O", 0.8976, 0.8763, 0.7482], ["O", 0.2913, 0.9611, 0.4857], ["O", 0.5852, 0.7549, 0.5412], ["Ba", 0.0212, 0.5009, 0.9369], ["O", 0.4655, 0.0573, 0.838], ["Ba", 0.6944, 0.9727, 0.7668], ["Ba", 0.6721, 0.3265, 0.7463], ["Ba", 0.181, 0.027, 0.6178], ["O", 0.9996, 0.7732, 0.9563], ["Ba", 0.5593, 0.5674, 0.4952], ["O", 0.8782, 0.3798, 0.367], ["Ba", 0.291, 0.5316, 0.4088], ["O", 0.0209, 0.8815, 0.4516], ["O", 0.8712, 0.8774, 0.3649], ["O", 0.1745, 0.9542, 0.8991], ["Ba", 0.9932, 0.0071, 0.9359], ["O", 0.0846, 0.0934, 0.3715], ["O", 0.0921, 0.1676, 0.5695], ["O", 0.3747, 0.375, 0.9813], ["O", 0.5791, 0.1719, 0.9757], ["O", 0.3684, 0.8736, 0.9819], ["O", 0.178, 0.934, 0.8105], ["Ba", 0.77, 0.7543, 0.9405], ["Ba", 0.4751, 0.5169, 0.9232], ["Ba", 0.9779, 0.4642, 0.659], ["O", 0.7231, 0.2338, 0.3951], ["Ba", 0.8992, 0.8211, 0.6772], ["O", 0.5069, 0.468, 0.3918], ["Ba", 0.5002, 0.2389, 0.4173], ["O", 0.7242, 0.6679, 0.4563], ["O", 0.7009, 0.5632, 0.7224], ["Ba", 0.7578, 0.2171, 0.5015], ["Ba", 0.041, 0.7727, 0.8494], ["O", 0.4057, 0.3683, 0.7773], ["O", 0.3642, 0.1611, 0.6412], ["Ba", 0.2078, 0.4798, 0.7503], ["O", 0.6157, 0.3564, 0.4668], ["Ba", 0.2278, 0.1071, 0.8543], ["Ba", 0.0213, 0.2804, 0.4181], ["Ba", 0.3379, 0.1842, 0.9393], ["Ba", 0.4488, 0.7562, 0.5962], ["O", 0.6383, 0.439, 0.8889], ["Ba", 0.6955, 0.4374, 0.6014], ["O", 0.958, 0.9273, 0.6246], ["Ba", 0.3875, 0.1297, 0.7762], ["O", 0.7174, 0.4723, 0.8017], ["O", 0.1333, 0.6015, 0.8869], ["O", 0.2058, 0.072, 0.7357], ["O", 0.2567, 0.2532, 0.399], ["O", 0.9783, 0.2264, 0.4797], ["Ba", 0.5438, 0.7913, 0.4234], ["Ba", 0.0538, 0.7188, 0.5921], ["Ba", 0.2199, 0.9734, 0.4192], ["Ba", 0.168, 0.8233, 0.7516], ["Ba", 0.6814, 0.6345, 0.8513], ["O", 0.8176, 0.6259, 0.6325], ["O", 0.7882, 0.5084, 0.9566]]}, "structure_after_r2scan": {"lattice_angstrom": [[10.9, 0.0, 0.0], [0.0, 10.9, 0.0], [0.0, 0.0, 39.004]], "sites_fractional": [["Ga", 0.9864, 0.9876, 0.3434], ["Ga", 0.212, 0.2048, 0.3551], ["Ga", 0.9961, 0.4769, 0.3521], ["Ga", 0.2586, 0.7698, 0.3507], ["Ga", 0.4876, 0.9778, 0.3519], ["Ga", 0.762, 0.2663, 0.3498], ["Ga", 0.546, 0.5398, 0.3512], ["Ga", 0.7591, 0.7609, 0.3421], ["P", 0.1301, 0.3638, 0.3172], ["P", 0.372, 0.1222, 0.3187], ["P", 0.1267, 0.8722, 0.3124], ["P", 0.3774, 0.6253, 0.3181], ["P", 0.6274, 0.382, 0.3152], ["P", 0.8662, 0.1263, 0.3133], ["P", 0.621, 0.8798, 0.3122], ["P", 0.8884, 0.6211, 0.3149], ["Ga", 0.9996, 0.2504, 0.2801], ["Ga", 0.2529, 0.0026, 0.2799], ["Ga", 0.0021, 0.7481, 0.2786], ["Ga", 0.2531, 0.4971, 0.2818], ["Ga", 0.4973, 0.252, 0.2818], ["Ga", 0.7475, 0.0012, 0.2782], ["Ga", 0.4965, 0.748, 0.2798], ["Ga", 0.7544, 0.5007, 0.2798], ["P", 0.125, 0.125, 0.2445], ["P", 0.375, 0.375, 0.2445], ["P", 0.125, 0.625, 0.2445], ["P", 0.375, 0.875, 0.2445], ["P", 0.625, 0.125, 0.2445], ["P", 0.875, 0.375, 0.2445], ["P", 0.625, 0.625, 0.2445], ["P", 0.875, 0.875, 0.2445], ["Ga", 0.0, 0.0, 0.2096], ["Ga", 0.25, 0.25, 0.2096], ["Ga", 0.0, 0.5, 0.2096], ["Ga", 0.25, 0.75, 0.2096], ["Ga", 0.5, 0.0, 0.2096], ["Ga", 0.75, 0.25, 0.2096], ["Ga", 0.5, 0.5, 0.2096], ["Ga", 0.75, 0.75, 0.2096], ["P", 0.125, 0.375, 0.1747], ["P", 0.375, 0.125, 0.1747], ["P", 0.125, 0.875, 0.1747], ["P", 0.375, 0.625, 0.1747], ["P", 0.625, 0.375, 0.1747], ["P", 0.875, 0.125, 0.1747], ["P", 0.625, 0.875, 0.1747], ["P", 0.875, 0.625, 0.1747], ["Ga", 0.0, 0.25, 0.1397], ["Ga", 0.25, 0.0, 0.1397], ["Ga", 0.0, 0.75, 0.1397], ["Ga", 0.25, 0.5, 0.1397], ["Ga", 0.5, 0.25, 0.1397], ["Ga", 0.75, 0.0, 0.1397], ["Ga", 0.5, 0.75, 0.1397], ["Ga", 0.75, 0.5, 0.1397], ["P", 0.125, 0.125, 0.1048], ["P", 0.375, 0.375, 0.1048], ["P", 0.125, 0.625, 0.1048], ["P", 0.375, 0.875, 0.1048], ["P", 0.625, 0.125, 0.1048], ["P", 0.875, 0.375, 0.1048], ["P", 0.625, 0.625, 0.1048], ["P", 0.875, 0.875, 0.1048], ["Ga", 0.992, 0.0004, 0.0677], ["Ga", 0.247, 0.2495, 0.0707], ["Ga", 0.9952, 0.4979, 0.0681], ["Ga", 0.2495, 0.7484, 0.0717], ["Ga", 0.5009, 0.0016, 0.0706], ["Ga", 0.7562, 0.2499, 0.0676], ["Ga", 0.5007, 0.5023, 0.0714], ["Ga", 0.7521, 0.7559, 0.0677], ["P", 0.1212, 0.3627, 0.0334], ["P", 0.3738, 0.1259, 0.0372], ["P", 0.1239, 0.8651, 0.0362], ["P", 0.3753, 0.6258, 0.0378], ["P", 0.6283, 0.3891, 0.0351], ["P", 0.8692, 0.1221, 0.0277], ["P", 0.6227, 0.89, 0.0323], ["P", 0.8741, 0.6272, 0.0313], ["Ga", 0.037, 0.2111, 0.9944], ["Ga", 0.2614, 0.9812, 0.0049], ["Ga", 0.0423, 0.716, 0.9986], ["Ga", 0.2635, 0.4865, 0.0052], ["Ga", 0.4882, 0.2707, 0.0063], ["Ga", 0.6902, 0.0428, 0.9907], ["Ga", 0.4817, 0.7662, 0.0031], ["Ga", 0.7077, 0.5401, 0.9969], ["Ba", 0.8533, 0.1066, 0.5933], ["O", 0.6593, 0.6593, 0.3694], ["Ba", 0.1898, 0.4475, 0.8437], ["O", 0.1852, 0.7366, 0.3918], ["O", 0.5428, 0.0877, 0.7255], ["Ba", 0.5207, 0.9443, 0.5153], ["Ba", 0.5264, 0.2812, 0.846], ["O", 0.1616, 0.5973, 0.9808], ["O", 0.083, 0.4666, 0.6031], ["O", 0.1569, 0.0881, 0.9791], ["O", 0.3353, 0.3039, 0.8871], ["O", 0.1929, 0.3833, 0.678], ["Ba", 0.315, 0.1988, 0.6983], ["O", 0.7248, 0.1676, 0.8731], ["O", 0.0266, 0.6229, 0.6991], ["Ba", 0.2804, 0.3474, 0.6155], ["Ba", 0.0211, 0.3535, 0.5457], ["O", 0.3231, 0.6273, 0.7315], ["O", 0.5698, 0.7695, 0.8022], ["Ba", 0.7272, 0.466, 0.418], ["O", 0.5911, 0.8306, 0.6349], ["O", 0.4503, 0.5144, 0.622], ["Ba", 0.241, 0.6158, 0.6706], ["Ba", 0.8247, 0.8172, 0.4966], ["O", 0.0333, 0.7818, 0.5321], ["Ba", 0.0852, 0.0307, 0.511], ["O", 0.0455, 0.5024, 0.3972], ["Ba", 0.57, 0.0572, 0.6567], ["O", 0.8089, 0.7924, 0.877], ["O", 0.0805, 0.2535, 0.8188], ["O", 0.7238, 0.2313, 0.6383], ["Ba", 0.244, 0.7574, 0.9266], ["Ba", 0.1958, 0.7453, 0.4861], ["Ba", 0.5221, 0.5746, 0.7657], ["O", 0.7819, 0.1542, 0.7788], ["Ba", 0.8722, 0.6045, 0.7588], ["O", 0.9876, 0.2555, 0.9513], ["Ba", 0.9613, 0.7183, 0.4091], ["O", 0.2277, 0.7807, 0.6185], ["O", 0.6607, 0.9564, 0.4655], ["Ba", 0.3767, 0.816, 0.8346], ["O", 0.3752, 0.8695, 0.3696], ["Ba", 0.7723, 0.0201, 0.4133], ["O", 0.585, 0.6537, 0.9797], ["O", 0.7417, 0.9892, 0.9491], ["Ba", 0.7397, 0.2763, 0.9303], ["O", 0.7392, 0.9908, 0.5456], ["O", 0.4514, 0.705, 0.8884], ["Ba", 0.5981, 0.6184, 0.6672], ["Ba", 0.0166, 0.0653, 0.772], ["Ba", 0.7398, 0.7978, 0.5879], ["O", 0.5523, 0.014, 0.3934], ["Ba", 0.8464, 0.2905, 0.8273], ["O", 0.1038, 0.5993, 0.7938], ["Ba", 0.6426, 0.9656, 0.877], ["O", 0.8063, 0.3124, 0.5557], ["O", 0.3859, 0.6369, 0.4585], ["O", 0.8934, 0.845, 0.7487], ["O", 0.2927, 0.9504, 0.484], ["O", 0.5705, 0.736, 0.54], ["Ba", 0.0094, 0.4937, 0.939], ["O", 0.443, 0.0427, 0.8414], ["Ba", 0.6882, 0.9423, 0.7654], ["Ba", 0.6509, 0.2931, 0.7431], ["Ba", 0.165, 0.0009, 0.6196], ["O", 0.9928, 0.7708, 0.9569], ["Ba", 0.5578, 0.5532, 0.4951], ["O", 0.8765, 0.3733, 0.3661], ["Ba", 0.287, 0.5234, 0.4074], ["O", 0.0237, 0.8744, 0.452], ["O", 0.8709, 0.8751, 0.3648], ["O", 0.1439, 0.9271, 0.8942], ["Ba", 0.9827, 0.001, 0.9356], ["O", 0.0849, 0.0904, 0.3712], ["O", 0.084, 0.15, 0.5699], ["O", 0.3727, 0.3741, 0.9811], ["O", 0.5778, 0.1701, 0.9757], ["O", 0.3663, 0.8723, 0.9807], ["O", 0.1698, 0.9239, 0.8088], ["Ba", 0.765, 0.7496, 0.94], ["Ba", 0.4747, 0.516, 0.9244], ["Ba", 0.9601, 0.437, 0.6579], ["O", 0.7185, 0.2265, 0.3936], ["Ba", 0.8823, 0.7862, 0.6782], ["O", 0.5059, 0.4659, 0.3913], ["Ba", 0.4952, 0.2329, 0.4168], ["O", 0.721, 0.6584, 0.4562], ["O", 0.6886, 0.5468, 0.7216], ["Ba", 0.7507, 0.1963, 0.5006], ["Ba", 0.0269, 0.7718, 0.8503], ["O", 0.4137, 0.3305, 0.7716], ["O", 0.3522, 0.1322, 0.6393], ["Ba", 0.2032, 0.444, 0.7501], ["O", 0.6137, 0.3424, 0.4657], ["Ba", 0.2087, 0.0971, 0.8538], ["Ba", 0.0179, 0.273, 0.4182], ["Ba", 0.3336, 0.1853, 0.9393], ["Ba", 0.4268, 0.7212, 0.5938], ["O", 0.6241, 0.4296, 0.8874], ["Ba", 0.6765, 0.4057, 0.6022], ["O", 0.9366, 0.8979, 0.6242], ["Ba", 0.38, 0.0907, 0.7749], ["O", 0.7205, 0.468, 0.8006], ["O", 0.1128, 0.5933, 0.8878], ["O", 0.1972, 0.0566, 0.7342], ["O", 0.253, 0.2545, 0.3985], ["O", 0.9751, 0.2177, 0.4805], ["Ba", 0.5406, 0.7817, 0.4248], ["Ba", 0.0385, 0.6981, 0.5916], ["Ba", 0.2218, 0.9644, 0.4192], ["Ba", 0.1537, 0.7852, 0.7521], ["Ba", 0.6705, 0.6235, 0.8497], ["O", 0.7971, 0.5996, 0.6324], ["O", 0.7749, 0.5025, 0.9556]]}, "definitions": "The barrier for holes is the channel's valence edge less the insulator's, and that for electrons is the insulator's conduction edge less the channel's. By our own rule, the glass's valence edge passes over one filled level for every 20 anions, which in oxides usually puts it 0.2 to 0.7 eV under the highest, and with nitrogen can put it further. Its conduction edge passes over up to as many empty levels that are spread over fewer than ten atoms.", "run_times": ["r²SCAN and HSE06 on the channel's crystal in our DFT code (8 atoms): 15 s on 16 vCPUs (AMD EPYC).", "melt, quench and vibrations of the glass with PET-MAD, 6 runs (88 atoms): 935 to 1,506 s each on 4 vCPUs (AMD EPYC).", "r²SCAN relaxation of the glass in our DFT code, 6 runs (88 atoms): 201 to 2,735 s each on 16 vCPUs (AMD EPYC, Intel Xeon).", "levels of the glass in our DFT code, once with HSE06 and twice with dielectric-dependent PBE0, 6 runs (88 atoms): 299 to 526 s each on 16 vCPUs (AMD EPYC, Intel Xeon).", "melt and quench of the insulator on the channel with PET-MAD, 10 runs (202 atoms): 414 to 1,475 s each on 16 vCPUs (AMD EPYC, Intel Xeon).", "r²SCAN relaxation of the stack in our DFT code, 10 runs (202 atoms): 231 to 744 s each on 16 vCPUs (AMD EPYC, Intel Xeon)."]}